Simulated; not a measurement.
{"formula": "Cs2U4Nb4O23", "space_group": "Cm", "property": "relaxed structure and formation energy", "method": {"name": "r²SCAN", "program": "dft", "known_error": "On compounds of Pa to Cm in our tests, with or without rVV10, it missed over 50 measured formation enthalpies by 0.07 to 0.08 eV per atom and 147 volumes by 2.2% on average. Its competing phases and elements may have used any of our builds. Put on one zero, their energies agreed within 0.13 meV per atom in nine of ten, but about one magnetic run in fifty ended in another state."}, "notes": ["A learned potential took the relaxation's first steps, and DFT finished it. No distortion of lower symmetry was looked for, except any that an order of spins or orbitals brings, so the crystal may be unstable against one.", "The values with spin–orbit coupling rest on a further run, with no atom moved. All the others leave it out. With Pa to Cm we haven't tested the coupling's effect on the formation energy against measurement, and it can differ much between functionals and between programs.", "The hull is built from a list of measured and predicted phases of these elements, in the same method. Most of those were relaxed by a learned potential and then loosely by DFT, which in a few left the potential's cell as it was.", "In our tests the cohesive energies of 22 transition metals missed by 0.4 eV per atom on average, and a compound carries its elements' errors in proportion.", "In our tests the cohesive energies of Th to Cm missed by up to 1 eV per atom.", "A label such as Cs1 counts that element's sites, in the structure's order.", "The formation energy is relative to bcc Cs, α-U, bcc Nb and O₂ molecules.", "Our list of phases has no other structure of this formula, so none was compared.", "The relaxed crystal is itself among the listed phases, one from the Materials Project.", "Uranium has no stable isotope, so this crystal is radioactive.", "Where empty 5f levels set the gap, that in r²SCAN can be far narrower than a hybrid functional's, and we haven't tested it against measurement.", "With spin–orbit coupling a gap in r²SCAN is usually too narrow, so it needn't be nearer the real one than the gap without."], "caution": "Some of these results are doubtful; see the notes after them.", "structure": {"cell": {"a": 10.795, "b": 13.783, "c": 7.68, "beta": 90.35}, "sites": [["Cs", "2a", 0, 0, 0], ["Cs", "2a", 0.0274, 0, 0.498], ["U", "4b", 0.2328, 0.2708, 0.261], ["U", "4b", 0.2753, 0.2449, 0.7406], ["Nb", "4b", 0.4979, 0.1104, 0.5016], ["Nb", "4b", 0.4981, 0.1347, 0.0014], ["O", "2a", 0.3966, 0, 0.4286], ["O", "2a", 0.4688, 0, 0.0048], ["O", "2a", 0.5948, 0, 0.5844], ["O", "4b", 0.0451, 0.3658, 0.2521], ["O", "4b", 0.1416, 0.1614, 0.2429], ["O", "4b", 0.1473, 0.3045, 0.5309], ["O", "4b", 0.1551, 0.3127, 0.966], ["O", "4b", 0.1823, 0.1367, 0.7552], ["O", "4b", 0.3246, 0.3797, 0.2667], ["O", "4b", 0.3546, 0.2007, 0.4691], ["O", "4b", 0.3625, 0.215, 0.0356], ["O", "4b", 0.3696, 0.3529, 0.7376], ["O", "4b", 0.455, 0.142, 0.7509]], "relaxed_in": "r²SCAN", "before_relaxation": {"source": "a calculated one from the Materials Project", "space_group": "Cm", "cell": {"a": 10.869, "b": 13.864, "c": 7.703, "beta": 90.34}, "sites": [["Cs", "2a", 0, 0, 0], ["Cs", "2a", 0.0079, 0, 0.499], ["U", "4b", 0.2283, 0.2669, 0.2608], ["U", "4b", 0.2703, 0.2415, 0.7394], ["Nb", "4b", 0.496, 0.111, 0.5004], ["Nb", "4b", 0.496, 0.1361, 0.0003], ["O", "2a", 0.3976, 0, 0.4187], ["O", "2a", 0.4785, 0, 0.0026], ["O", "2a", 0.5919, 0, 0.5881], ["O", "4b", 0.0447, 0.362, 0.2515], ["O", "4b", 0.1362, 0.1576, 0.2478], ["O", "4b", 0.1457, 0.3034, 0.5318], ["O", "4b", 0.1499, 0.3049, 0.9639], ["O", "4b", 0.1779, 0.1325, 0.7489], ["O", "4b", 0.3204, 0.3761, 0.2615], ["O", "4b", 0.3501, 0.1998, 0.4675], ["O", "4b", 0.3537, 0.2098, 0.0364], ["O", "4b", 0.3641, 0.35, 0.7422], ["O", "4b", 0.4502, 0.1427, 0.7492]]}}, "values": {"formation_energy_eV_per_atom": -3.069, "energy_above_hull_meV_per_atom": 0, "cohesive_energy_eV_per_atom": 6.53, "band_gap_eV": 2.35, "gap_is_direct": false, "least_direct_gap_eV": 2.37, "density_g_per_cm3": 5.69, "volume_Å3_per_atom": 17.31, "magnetic_order": "none", "formation_energy_with_spin_orbit_eV_per_atom": -3.083, "band_gap_with_spin_orbit_eV": 2.05, "least_direct_gap_with_spin_orbit_eV": 2.05, "dimensions_of_bonding": 3, "is_polar": true, "nearest_neighbours_Å": {"U–O": 1.8, "Nb–O": 1.85, "Cs–O": 3.18}, "neighbours": {"Cs1": "8 O at 3.18 to 3.32 Å [distorted CsO₈ cube]", "Cs2": "8 O at 3.19 to 3.26 Å [distorted CsO₈ cube]", "U1 and U2": "7 O (2 at 1.80 to 1.81 and 5 at 2.27 to 2.48 Å, the nearest two 177° apart) [distorted UO₇ pentagonal bipyramid]", "Nb1": "6 O at 1.95 to 2.02 Å", "Nb2": "5 O at 1.85 to 1.99 Å [NbO₅ trigonal bipyramid]", "O1 and O3": "2 Nb at 1.95 Å (102 to 103° apart)", "O2": "2 Nb at 1.88 Å (161° apart)", "O4 and O13": "2 Nb at 1.98 to 2.02 Å (149° apart) and 1 U at 2.40 to 2.41 Å", "O5, O8, O9 and O12": "1 U at 1.80 to 1.81 Å and 2 Cs at 3.18 to 3.32 Å", "O6, O7, O10 and O11": "1 Nb at 1.85 to 2.01 Å and 2 U at 2.27 to 2.48 Å"}, "shortest_distances_of_other_pairs_Å": {"Nb–Nb": 3.04, "U–Nb": 3.47, "U–U": 3.73, "Cs–Cs": 3.83}, "lowest_mixture_of_other_formulas": [{"formula": "CsUNbO6", "space_group": "P2_1/c", "share_of_atoms": 0.545, "formation_energy_eV_per_atom": -3.029, "structure_is_from": "the Materials Project"}, {"formula": "UO3", "space_group": "I4/mmm", "share_of_atoms": 0.242, "formation_energy_eV_per_atom": -3.24, "structure_is_from": "our own calculations"}, {"formula": "Nb2O5", "space_group": "C2/c", "share_of_atoms": 0.212, "formation_energy_eV_per_atom": -2.889, "structure_is_from": "the Materials Project"}], "energy_above_that_mixture_meV_per_atom": -19}, "notes_on_the_results": {"notes": ["Through its 7 O, each U shares edges with 2 U and 2 Nb, and corners with 2 Nb. Through its 6 O, Nb1 shares edges with 2 U and 1 Nb, and corners with 2 U and 2 Nb (Nb–O–Nb 149°). Through its 5 O, Nb2 shares edges with 2 U, and corners with 2 U and 3 Nb (Nb–O–Nb 149 to 161°). That count leaves out Cs.", "No moments survive from a start with parallel spins.", "The band gap is indirect, from Γ to the zone-boundary point k = (0, 1, 0). The least direct gap lies at Γ. Here k is in the reciprocal axes of the conventional cell.", "Its band edges weren't searched for again with spin–orbit coupling, so its gap with that may be too wide."]}, "run_times": {"relaxation_and_ground_state": ["The learned potential PET-OMat, first guess at the structure, which DFT may not use (33 atoms): 14 s on 4 vCPUs (Intel Xeon).", "r²SCAN single point, 3 runs (33 atoms): from 39 s (12 k-points) to 97 s (80 k-points) on 4 vCPUs (Intel Xeon), summing to 3.3 min.", "r²SCAN relaxation (33 atoms, 24 k-points, 22 steps): 10 min on 4 vCPUs (AMD EPYC 9R45).", "r²SCAN single point with band energies, 2 runs (33 atoms, 24 k-points): 38 s (bands at 26 k-points) and 52 s (bands at 60 k-points) on 16 vCPUs (Intel Xeon).", "r²SCAN+SOC single point with band energies (33 atoms, 12 k-points, bands at 11 k-points): 67 s on 16 vCPUs (Intel Xeon).", "Together these used 97 vCPU-minutes."]}}